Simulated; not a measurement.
{"formula": "RbTl(SO4)2", "space_group": "R32", "property": "spin–orbit splittings at the band edges", "method": {"name": "r²SCAN with spin–orbit coupling", "program": "dft", "known_error": "In our tests on 11 semiconductors with no atom heavier than tellurium, r²SCAN's split-off energies were typically 5% under the measured ones (in Carrier and Wei, arXiv:cond-mat/0403409), while its gaps are usually too narrow, and its spin splittings have had only one test against measurement (Sakano et al., arXiv:1205.3005)."}, "notes": ["The bands, and so the gap, were made self-consistent with spin–orbit coupling, with no atom moved.", "Coordinates of k are in the reciprocal axes of the conventional cell.", "The remaining notes are on the crystal's structure and ground state.", "A real form can lie above another if it is made at high pressure or temperature. DFT can also misrank two forms, as r²SCAN puts rutile above anatase, and hcp Co above bcc.", "The gap in r²SCAN is typically 20 to 30% too narrow, by our tests."], "values": {"r²SCAN_gap_without_the_coupling_eV": 2.72, "r²SCAN_gap_with_the_coupling_eV": 2.72, "valence_top_at": "near k = (0, 0, 0.5)", "conduction_bottom_at": "Γ", "valence_spin_splitting_meV": 19, "conduction_spin_splitting_meV": 0, "conduction_spin_splitting_coefficient_α_eV_Å": "under 0.05"}, "structure": {"cell": {"a": 4.903, "c": 25.857}, "sites": [["Rb", "3a", 0, 0, 0], ["Tl", "3b", 0, 0, 0.5], ["S", "6c", 0, 0, 0.2415], ["O", "6c", 0, 0, 0.2976], ["O", "18f", 0.0052, 0.7159, 0.2219]], "relaxed_in": "r²SCAN", "starting_structure": "a calculated one from the Materials Project"}, "ground_state": {"method": "r²SCAN", "program": "dft", "energy_above_hull_meV_per_atom": 13, "magnetic_order": "none"}, "notes_on_the_results": {"notes": ["Without the coupling, neither edge is a threefold level that lies clear of the other bands, so no split-off energy is given.", "Spins at the valence edge: the band's two branches lie 19 meV apart. The edge lies 0.122 Å⁻¹ from Γ, where time reversal makes them meet, and 34 meV higher than the band there. That is more than the splitting, so the edge has been moved by something else, and no linear coefficient describes it. Close to Γ the band's branches part by 2αk, with α of 0.51 eV Å along [0 0 1] and next to nothing across it, which doesn't count as the edge's.", "Spins at the conduction edge: the band's two branches lie within 1 meV of each other. Near Γ they have no splitting that is linear in k, or one with a coefficient under 0.05 eV Å.", "The remaining notes are on the crystal's structure and ground state.", "The crystal lies 13 meV per atom above another structure of this formula, one from OQMD in space group C2."]}, "run_times": {"this_property": ["r²SCAN+SOC single point with band energies (12 atoms, 50 k-points, with a search for the band edges over many further k-points): 21 s on 16 vCPUs (AMD EPYC)."]}}